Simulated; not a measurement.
{"formula": "LiDyW2O8", "space_group": "P2/c", "property": "large polarons", "method": {"name": "r²SCAN, by Fröhlich's model and Feynman's solution of it, from the band masses, the Born charges and the vibrations at Γ", "program": "our DFT code", "known_error": "In our tests on six simple semiconductors and halides, the electrons' coupling lay within 20% of the value that follows from measurements in five (listed by Devreese, arXiv:cond-mat/0004497) and was half of it in CuCl (whose measured phonon we took from memory), and holes, edges of d or f bands and compounds of Pb, Bi or Po weren't tested; none of those tests used our PAW files with 4f in the core."}, "notes": ["The values leave out spin–orbit coupling.", "The remaining notes are on the crystal's structure and ground state.", "Dy is calculated as trivalent, with its 4f electrons held in the core, so their moment and levels are left out. Its PAW file is pslibrary's, regenerated with an added f projector that was set by agreement with VASP.", "The gap in r²SCAN is usually too narrow, but the 4f levels that are left out, above all Pr's and Tb's, can really lie inside a wide gap, and make the real one narrower still.", "The ground state's values with spin–orbit coupling are our DFT code's without it, plus the changes that VASP finds in r²SCAN, since our DFT code can't add it with our PAW files that hold 4f electrons in the core."], "structure": {"cell": {"a": 4.983, "b": 5.837, "c": 10.857, "beta": 113.33}, "sites": [["Li", "2e", 0, 0.2567, 0.25], ["Dy", "2f", 0.5, 0.6968, 0.25], ["W", "4g", 0.2659, 0.1817, 0.0185], ["O", "4g", 0.1445, 0.1089, 0.5946], ["O", "4g", 0.2259, 0.3724, 0.1374], ["O", "4g", 0.2893, 0.3711, 0.894], ["O", "4g", 0.3561, 0.0832, 0.3854]], "relaxed_in": "r²SCAN", "starting_structure": "a calculated one from the Materials Project"}, "values": {"electron_frohlich_coupling": null, "electron_polaron_binding_meV": null, "electron_polaron_mass_m_e": null, "hole_frohlich_coupling": null, "hole_polaron_binding_meV": null, "hole_polaron_mass_m_e": null, "mean_longitudinal_polar_phonon_meV": null}, "ground_state": {"method": "r²SCAN", "program": "our DFT code", "energy_above_hull_meV_per_atom": 0, "magnetic_order_without_4f_moments": "none"}, "notes_on_the_results": {"notes": ["A vibration at Γ is too near zero to tell whether the crystal would distort. It lies at 11i cm⁻¹, and its kinetic energy is 47% W, 34% O and 19% Dy. The model can't be solved with that vibration. ε∞, which doesn't depend on the vibrations, is 4.06."]}, "run_times": {"this_property": ["Our DFT code, r²SCAN DFPT Γ-point phonons, permittivity and Born charges with their ground state (24 atoms, 36 k-points): 12 min on 16 vCPUs (AMD EPYC).", "Our DFT code, r²SCAN single point with band energies, 5 runs (24 atoms, 36 k-points): from 6 s (bands at 19 k-points) to 15 s (bands at 105 k-points) on 16 vCPUs (AMD EPYC), summing to 51 s.", "Together these used 3.3 vCPU-hours."]}}